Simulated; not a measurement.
{"formula": "CeHgI6", "space_group": "P-31m", "property": "Bader charges", "method": {"name": "r²SCAN+rVV10, with Bader's analysis of the density", "program": "our DFT code", "known_error": "In our tests on over 100 crystals, our DFT code's and VASP's mean charges of an element differed by 0.01 e in the median, and by about 0.3 e at most, in perchlorates, where our DFT code's match a calculation with all the electrons."}, "notes": ["A Bader charge is not an oxidation state: in a salt it's usually smaller, and in an alloy it also counts how the atoms share the space.", "Our own script averages the atoms' charges, and gives any maximum of the density on a bond between two like atoms of a non-metal or metalloid to those atoms.", "The values leave out spin–orbit coupling.", "The remaining notes are on the crystal's structure and ground state.", "r²SCAN leaves the 4f electron of trivalent Ce at the Fermi level, which can make an insulator a metal. A partly filled 4f shell has several states in r²SCAN, and a calculation can end in one that is up to 0.1 eV per atom above the lowest.", "With spin–orbit coupling a gap in r²SCAN+rVV10 is usually too narrow, so it needn't be nearer the real one than the gap without."], "caution": "The crystal's structure or ground state is in some doubt; see the notes after the results.", "structure": {"cell": {"a": 7.291, "c": 7.15}, "sites": [["Ce", "1a", 0, 0, 0], ["Hg", "1b", 0, 0, 0.5], ["I", "6k", 0.3349, 0, 0.2501]], "relaxed_in": "r²SCAN+rVV10", "starting_structure": "a calculated one from the Alexandria database"}, "values": {"mean_charges_e": {"Ce": 1.84, "Hg": 0.46, "I": -0.38}, "mean_basin_volumes_Å3": {"Ce": 20.0, "Hg": 22.5, "I": 47.5}}, "ground_state": {"method": "r²SCAN+rVV10", "program": "our DFT code", "energy_above_hull_meV_per_atom": 70, "magnetic_order": "none"}, "notes_on_the_results": {"notes": ["The remaining notes are on the crystal's structure and ground state.", "The crystal's relaxation began in space group C2/m with 8 atoms in the primitive cell, and ended within 0.03 Å of the higher symmetry of space group P-31m.", "At its size, the gap in r²SCAN+rVV10 is typically 20 to 40% too narrow, by our tests, and can be under half the real one.", "Its Ce comes out tetravalent, with no moment, which is doubtful in a compound without N, O, F or Cl: in our tests Ce was trivalent in all 30 such compounds that had a gap and a measured structure, though most of their formulas ask for that. So the real crystal, if it exists, may have moments on Ce, and then a narrower gap or none, whatever the method's usual error."]}, "run_times": {"this_property": ["Our DFT code, r²SCAN+rVV10 single point with Bader charges (8 atoms, 120 k-points): 2.3 min on 4 vCPUs (Intel Xeon)."]}}